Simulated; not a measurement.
{"formula": "K3PaO4", "space_group": "P2/c", "property": "band gap", "method": {"name": "HSE06, without phonons or spin–orbit coupling, but for the values that name the coupling", "program": "dft", "known_error": "In our three tests on gaps that end in an empty f level, HSE06 without spin–orbit coupling lay 0 to 1.1 eV above the measured optical gap."}, "notes": ["HSE06's band edges were sought on its k-mesh, at points where the ground state's bands lie at or near their edges, and where its own levels pointed to a narrower gap. So a place that symmetry doesn't fix is usually taken from those bands, and is only rough.", "The change that spin–orbit coupling makes to the gap is from HSE06 made self-consistent with it.", "Coordinates of k are in the reciprocal axes of the conventional cell.", "The remaining notes are on the crystal's structure and ground state.", "Few compounds of Pa have been made, so a missing competing phase is likelier than usual."], "values": {"band_gap_eV": 5.23, "gap_type": "indirect", "valence_top_at": "near k = (0.44, 0, −0.44)", "conduction_bottom_at": "zone-boundary point k = (0.5, 0.5, 0)", "least_direct_gap_eV": 5.29, "least_direct_gap_at": "zone-boundary point k = (0.5, 0.5, 0)", "band_gap_with_spin_orbit_eV": 5.02, "least_direct_gap_with_spin_orbit_eV": 5.08}, "structure": {"cell": {"a": 6.603, "b": 7.484, "c": 6.279, "beta": 109.64}, "sites": [["K", "2e", 0, 0.1226, 0.25], ["K", "2e", 0, 0.6161, 0.25], ["K", "2f", 0.5, 0.3847, 0.25], ["Pa", "2f", 0.5, 0.8784, 0.25], ["O", "4g", 0.2878, 0.3164, 0.5603], ["O", "4g", 0.3189, 0.0895, 0.0026]], "relaxed_in": "r²SCAN", "starting_structure": "a guess, made by putting other elements into another crystal's structure, and relaxing or resizing it with learned potentials"}, "ground_state": {"method": "r²SCAN", "program": "dft", "energy_above_hull_meV_per_atom": 0, "band_gap_eV": 3.67, "band_gap_with_spin_orbit_eV": 3.45, "magnetic_order": "none"}, "run_times": {"this_property": ["HSE06 single point with band energies, 2 runs (16 atoms, 20 k-points): 86 s (bands at 7 k-points) and 2.9 min (bands at 3 k-points) on 16 vCPUs (Intel Xeon).", "HSE06+SOC single point with band energies (16 atoms, 20 k-points, bands at 3 k-points): 8.7 min on 16 vCPUs (Intel Xeon).", "Together these used 3.5 vCPU-hours."]}}